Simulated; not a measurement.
{"formula": "MgBeO2", "space_group": "Pna2_1", "property": "surface energy and band edges", "of": {"face": "(0 1 0)", "termination": "O, with MgBe at 0.16 Å beneath it as cut"}, "method": {"name": "r²SCAN on a slab, with HSE06 for the band edges that are marked so", "program": "dft", "known_error": "In our tests on ten faces, ionisation energies were on average 0.4 eV off in HSE06 and 0.8 in r²SCAN, and up to 1.1 and 1.7 too low (MgO), and seven faces' affinities 0.3 and 0.4 eV off on average, and up to 0.9 and 1.2; the surface energy is untested."}, "notes": ["The band edges are the crystal's own, and leave out the face's states in the gap.", "The cut breaks 8.3 Be–O (1.69 Å) and 8.3 Mg–O (1.95 Å) bonds per nm², for the two new faces together.", "The slab is bare and stoichiometric. A learned potential (PET-OMat) chose its cut and starting positions, from which r²SCAN relaxed it, with its middle held. A reconstruction may have been missed.", "The remaining notes are on the crystal's structure and ground state.", "The gap in r²SCAN is typically 20 to 30% too narrow, by our tests."], "caution": "Some of these results are doubtful; see the notes after them.", "values": {"surface_energy_J_per_m2": 1.31, "ionisation_energy_eV": 6.36, "electron_affinity_eV": 0.79, "ionisation_energy_hse06_eV": 7.09, "electron_affinity_hse06_eV": 0.54, "gap_at_face_eV": 4.94, "empty_surface_states_below_conduction_bottom_eV": 0.63, "tensile_surface_stress_averaged_over_directions_N_per_m": 0.2, "outer_atoms_move_out_from_slab_middle_A": {"O": -0.07}}, "structure": {"cell": {"a": 5.135, "b": 6.017, "c": 4.679}, "sites": [["Mg", "4a", 0.099, 0.1213, 0], ["Be", "4a", 0.0703, 0.6247, 0.0152], ["O", "4a", 0.0468, 0.5982, 0.3634], ["O", "4a", 0.1083, 0.1504, 0.4261]], "relaxed_in": "r²SCAN", "starting_structure": "a calculated one from the Alexandria database", "slab": {"atoms": 48, "thickness_A": 18.1, "surface_cell": {"a": 4.68, "b": 5.13, "gamma": 90.0}}}, "ground_state": {"method": "r²SCAN", "program": "dft", "energy_above_hull_meV_per_atom": 103, "magnetic_order": "none"}, "notes_on_the_results": {"notes": ["The lowest of the face's empty states lies only 1.42 eV under the vacuum level, and so may reach well outside the face."]}, "run_times": {"this_property": ["The learned potential PET-OMat, first guess at the structure, which DFT may not use (16 atoms): 7 s on 4 vCPUs (Intel Xeon).", "The learned potential PET-OMat, screening and relaxations of candidate slabs, 3 runs (at most 128 atoms): from 44 s (1 face) to 6.3 min (13 faces) on 16 vCPUs (AMD EPYC), summing to 10 min.", "r²SCAN relaxation in a fixed cell, 6 runs (cell with vacuum): from 11 s (32 atoms, 16 k-points, 4 steps) to 40 s (80 atoms, 12 k-points, 5 steps) on 16 vCPUs (Intel Xeon), summing to 2.4 min.", "r²SCAN single point, 7 runs: from 13 s (16 atoms, 100 k-points) to 46 s (32 atoms, 20 k-points, cell with vacuum) on 4 vCPUs (Intel Xeon), summing to 2.9 min.", "r²SCAN single point, 6 runs (cell with vacuum): from 5 s (48 atoms, 6 k-points) to 62 s (80 atoms, 15 k-points) on 16 vCPUs, summing to 1.9 min.", "r²SCAN single point with band energies, 3 runs (cell with vacuum): from 20 s (48 atoms, 20 k-points, bands at 38 k-points) to 53 s (80 atoms, 15 k-points, bands at 29 k-points) on 16 vCPUs (AMD EPYC), summing to 1.7 min.", "r²SCAN single point with band energies, 2 runs (16 atoms, bands at 1 k-point): 8 s (36 k-points) and 9 s (54 k-points) on 4 vCPUs (Intel Xeon).", "HSE06 single point with band energies (16 atoms, 36 k-points, bands at 1 k-point): 12 s on 16 vCPUs (Intel Xeon).", "HSE06 single point, 3 runs (cell with vacuum): from 23 s (48 atoms, 6 k-points) to 40 s (32 atoms, 6 k-points) on 16 vCPUs, summing to 99 s.", "Together these used 5.0 vCPU-hours.", "These runs were for 3 cuts of its faces together."]}}